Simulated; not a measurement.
{"title": "On amorphous AlF₃, one Al atom takes 2 CH₃ in exchange for the surface's halide", "sort": "ligand exchange", "process": "A model of a step in thermal atomic layer etching. Materials and reagents are varied systematically, so this pair needn't be a known or workable etch.", "surface": "amorphous AlF₃. The reacting atom is one of the top Al atoms, chosen for its low coordination. It starts with 5 F as neighbours, of which 1 F is terminal.", "notation": "Each energy is that of its equation's right side less the left, so it's negative where energy is released. What isn't in square brackets is a gas.", "series": [{"series": "On fluorides and fluorinated surfaces, a metal atom takes 2 CH₃ in exchange for the surface's halide", "what_changes": "the surface", "here": "amorphous AlF₃"}, {"series": "On surfaces of AlF₃, a metal atom takes 2 CH₃ in exchange for the surface's halide", "what_changes": "the face or the site", "here": "amorphous AlF₃"}, {"series": "On amorphous AlF₃, one Al atom takes 2 of an anionic ligand in exchange for the surface's halide", "what_changes": "the ligand", "here": "CH₃"}, {"series": "On amorphous AlF₃, one Al atom takes one CH₃ after another", "what_changes": "their number", "here": 2}], "method": {"slab": "The slab is the lowest of 16 melts that were quenched within about 25 ps by the learned potential PET-MAD with D3(BJ). Both its sides were relaxed in r²SCAN+rVV10 before its lowest atoms were held. For this record DFT relaxed all but the 46 held atoms of the slab's 104 (Al₂₆F₇₈), in a periodic cell of 11.80 by 11.80 Å at 90° (1.39 nm²) that is 30 Å high.", "dft": "Plane-wave PAW DFT in our DFT code, with a cutoff of 570 eV (around which the plane waves fade out), the Γ point alone, Gaussian smearing of 0.02 eV and a dipole correction. Each gas is one molecule in a box, at the same cutoff. Structures were converged on r²SCAN+rVV10's own forces, to 0.03 eV/Å unless a doubt says otherwise, by our optimiser, in which a learned potential only chooses the next point. Each energy is then a single point with a search for lower electronic states, magnetic ones included. The values in HSE06-D3(BJ), rev-vdW-DF2, RPBE and ωB97M-V are such single points on r²SCAN+rVV10's structures, and not those methods' own minima or saddles. RPBE has no dispersion term, so can put a state that dispersion binds, as it does a large adsorbed molecule, far too high.", "search": "Each changed surface was searched with the potential PET-MAD-S 1.6, learned from r²SCAN without spin, with D3(BJ) added, in 144 to 576 relaxations from random starts, short hot dynamics, ligands placed anew and hops of anions. Only forms in which every ligand is whole and bonded to the reacting atom, and no other metal atom has moved by over 1.6 Å, were counted. Those counts include a deeper search, from new starts and with more moves of anions, for the surface with 2 CH₃ on its Al atom and 2 F fewer and the surface without its Al atom and 3 F. The vacancy was also searched without the limit on moves, which gained 0.1 eV at most. Molecules' shapes and spins were searched with the learned potential OrbMol-v2. DFT relaxed the lowest one or few of each, and its own lowest is given. A lower form may exist."}, "known_errors": ["This sort missed our check against the temperatures at which chlorosilanes and TiCl₄ begin to etch fluoride powders, which tests only an order. Over 17 cases, the energy of an atom's whole removal from one flat face in r²SCAN+rVV10 put 28 of 38 like pairs (74%) in the measured order, where the mark was 75% and chance gives 50%. Those cases rest on seven slabs, and no other ligand or sort of surface was tested.", "A search with twice the effort and another seed led DFT to a form of one of the changed surfaces over 0.1 eV lower in 11 of 46 repeated cases (by up to 1.33 eV). Those repeats were made without any deeper search. On halides, slabs with 1.5 to 2.1 times the atoms changed 12 cases' energies by 0.076 eV on average (2.1% of their mean size), and by at most 0.22. VASP, on the same structures and where it found the same total moments, changed 26 cases' energies by 0.035 eV on average (1.3% of their mean size), and by at most 0.18. A finer k-mesh changed 24 cases' energies by 0.007 eV on average (0.2% of their mean size), and by at most 0.08.", "With two or more ligands on the atom, one search alone can miss a far lower form. ", "Molecules and crystals passed our check of the changes between like cases, against measured or tabulated enthalpies, which include the vibrations that these energies lack. r²SCAN+rVV10's mean errors, with their shares of the enthalpies' mean size, were 0.17 eV (5%) for 19 sublimations of halides, 0.10 eV (9%) for 13 gaseous dimers and adducts, 0.31 eV (33%) for 9 gas reactions that each exchange two to four F for Cl (half of it from InF₃ alone) and 0.33 eV (35%) for 4 reactions that form gaseous acetylacetonates. In the first two groups its values mostly lie above the enthalpies. On r²SCAN+rVV10's structures the four shares were 4, 8, 50 and 52% in HSE06-D3(BJ); 11, 10, 39 and 46% in rev-vdW-DF2; 43, 42, 41 and 53% in RPBE; 4, 5, 35 and 24% in ωB97M-V.", "Energies are electronic ones, extrapolated to no smearing, with no zero-point, thermal or entropy terms and no spin–orbit coupling. They hold for this slab and coverage, and the slab's size wasn't varied for this case.", "These are differences between minima. No barrier was calculated, nor any decomposition of the ligands, and each gas is the one written molecule, though some would condense or form larger ones."], "doubts": ["An amorphous surface has many unlike sites, and this is one site of one small model."], "values": [{"quantity": "energy to take up the last ligand from its acid", "definition": "[the surface with 1 CH₃ on its Al atom and 1 F fewer] + CH₄ → [the surface with 2 CH₃ on its Al atom and 2 F fewer] + HF", "eV": {"r²SCAN+rVV10": 3.05, "HSE06-D3(BJ)": 2.86, "rev-vdW-DF2": 2.95, "RPBE": 3.14, "ωB97M-V": 2.97}, "agreement": "The 4 methods with dispersion agree on the sign, and span 0.19 eV, or 6% of r²SCAN+rVV10's value. RPBE, without dispersion, has the same sign as r²SCAN+rVV10."}, {"quantity": "energy for the atom to leave with its ligands", "definition": "[the surface with 2 CH₃ on its Al atom and 2 F fewer] → [the surface without its Al atom and 3 F] + AlF(CH₃)₂", "eV": {"r²SCAN+rVV10": 3.18, "HSE06-D3(BJ)": 2.81, "rev-vdW-DF2": 2.56, "RPBE": 1.03, "ωB97M-V": 3.04}, "agreement": "The 4 methods with dispersion agree on the sign, and span 0.62 eV, or 19% of r²SCAN+rVV10's value. RPBE, without dispersion, has the same sign as r²SCAN+rVV10."}, {"quantity": "energy for the atom to leave as its plain halide", "definition": "[the starting surface] → [the surface without its Al atom and 3 F] + AlF₃", "eV": {"r²SCAN+rVV10": 4.39, "HSE06-D3(BJ)": 3.93, "rev-vdW-DF2": 3.69, "RPBE": 2.43, "ωB97M-V": 4.2}, "agreement": "The 4 methods with dispersion agree on the sign, and span 0.70 eV, or 16% of r²SCAN+rVV10's value. RPBE, without dispersion, has the same sign as r²SCAN+rVV10."}, {"quantity": "energy of the whole removal from this site", "definition": "[the starting surface] + 2 CH₄ → [the surface without its Al atom and 3 F] + AlF(CH₃)₂ + 2 HF", "eV": {"r²SCAN+rVV10": 8.19, "HSE06-D3(BJ)": 7.47, "rev-vdW-DF2": 7.32, "RPBE": 5.97, "ωB97M-V": 7.87}, "agreement": "The 4 methods with dispersion agree on the sign, and span 0.87 eV, or 11% of r²SCAN+rVV10's value. RPBE, without dispersion, has the same sign as r²SCAN+rVV10."}, {"quantity": "dimerisation energy of the product", "definition": "2 AlF(CH₃)₂ → (AlF(CH₃)₂)₂", "eV": {"r²SCAN+rVV10": -2.06, "HSE06-D3(BJ)": -1.92, "rev-vdW-DF2": -1.77, "RPBE": -1.4, "ωB97M-V": -1.95}, "agreement": "The 4 methods with dispersion agree on the sign, and span 0.29 eV, or 14% of r²SCAN+rVV10's value. RPBE, without dispersion, has the same sign as r²SCAN+rVV10."}, {"quantity": "energy to take up the last ligand from another reagent", "definition": "[the surface with 1 CH₃ on its Al atom and 1 F fewer] + Al(CH₃)₃ → [the surface with 2 CH₃ on its Al atom and 2 F fewer] + AlF(CH₃)₂", "eV": {"r²SCAN+rVV10": 0.88, "HSE06-D3(BJ)": 0.82, "rev-vdW-DF2": 0.84, "RPBE": 1.08, "ωB97M-V": 0.86}, "agreement": "The 4 methods with dispersion agree on the sign, and span 0.06 eV, or 7% of r²SCAN+rVV10's value. RPBE, without dispersion, has the same sign as r²SCAN+rVV10."}, {"quantity": "energy of the whole removal from this site by that reagent", "definition": "[the starting surface] + 2 Al(CH₃)₃ → [the surface without its Al atom and 3 F] + 3 AlF(CH₃)₂", "eV": {"r²SCAN+rVV10": 3.85, "HSE06-D3(BJ)": 3.39, "rev-vdW-DF2": 3.11, "RPBE": 1.85, "ωB97M-V": 3.64}, "agreement": "The 4 methods with dispersion agree on the sign, and span 0.74 eV, or 19% of r²SCAN+rVV10's value. RPBE, without dispersion, has the same sign as r²SCAN+rVV10."}], "notes": ["In the search for the surface with 2 CH₃ on its Al atom and 2 F fewer, DFT met a form 0.32 eV lower in which a ligand was no longer bonded to the reacting atom. That form was passed over, so the state may be metastable."], "states": {"about": "All of these are r²SCAN+rVV10's, unless a key names another method. An atom's number is its place in the cell, and a bonded neighbour is any atom within about 1.3 times the sum of the covalent radii. A slab's gap and edges are those of the whole thin slab at its k-points, surface states and underside included, so they aren't the material's own. Where a molecule has no bound empty level, its LUMO is a state of its box. The dipole is the whole cell's, and is positive where its positive end is on top. Numbers differ from state to state. Positions are those of the reacting atom, its ligands and their bonded neighbours, or of the atoms around a vacancy, with the vacuum along +z.", "each": [{"state": "the starting surface", "formula": "Al₂₆F₇₈", "bonded_neighbours_Å": {"Al17": "F99 1.64, F79 1.80, F37 1.80, F102 1.83, F95 1.86"}, "bonds_that_tie_it_to_the_surface_Å": {"Al17": [1.8, 1.8, 1.83, 1.86]}, "bader_charges_e": {"Al17": 2.64}, "gap_eV": {"r²SCAN+rVV10": 6.56, "HSE06-D3(BJ)": 7.94}, "band_edges_from_the_vacuum_eV": {"r²SCAN+rVV10": {"highest_filled": -9.36, "lowest_empty": -2.8}, "HSE06-D3(BJ)": {"highest_filled": -10.57, "lowest_empty": -2.63}}, "dipole_e_Å": 0.62, "positions_Å": "Al17 8.90 16.93 15.01; F37 7.12 16.92 14.73; F79 10.69 17.07 14.83; F95 8.91 18.77 14.82; F99 8.87 16.38 16.55; F102 8.98 15.66 13.69"}, {"state": "the surface with 1 CH₃ on its Al atom and 1 F fewer", "formula": "Al₂₆CH₃F₇₇", "bonded_neighbours_Å": {"Al17": "F79 1.82, F37 1.83, F101 1.87, F95 1.90, C104 1.92"}, "bonds_that_tie_it_to_the_surface_Å": {"Al17": [1.82, 1.83, 1.87, 1.9]}, "ligands'_bonds_to_metal_atoms_Å": ["CH₃: C104–Al17 1.92"], "rise_from_its_starting_place_Å": 0.08, "bader_charges_e": {"Al17": 2.56, "C104": -0.75, "sum over the ligands": -0.73}, "gap_eV": {"r²SCAN+rVV10": 5.49, "HSE06-D3(BJ)": 6.37}, "dipole_e_Å": 0.96}, {"state": "the surface with 2 CH₃ on its Al atom and 2 F fewer", "formula": "Al₂₆C₂H₆F₇₆", "other_starts_relaxed_by_dft_lie_higher_by_eV": [0.15, 0.22], "bonded_neighbours_Å": {"Al17": "F95 1.83, F37 1.84, F79 1.85, C103 1.92, C107 2.35"}, "bonds_that_tie_it_to_the_surface_Å": {"Al17": [1.83, 1.84, 1.85]}, "ligands'_bonds_to_metal_atoms_Å": ["CH₃: C103–Al17 1.92", "CH₃: C107–Al17 2.35, C107–Al24 2.02"], "rise_from_its_starting_place_Å": 0.37, "bader_charges_e": {"Al17": 2.53, "C103": -0.75, "C107": -0.69, "sum over the ligands": -1.48}, "gap_eV": {"r²SCAN+rVV10": 5.48, "HSE06-D3(BJ)": 6.31}, "band_edges_from_the_vacuum_eV": {"r²SCAN+rVV10": {"highest_filled": -7.71, "lowest_empty": -2.23}, "HSE06-D3(BJ)": {"highest_filled": -8.38, "lowest_empty": -2.07}}, "dipole_e_Å": 1.11, "positions_Å": "Al17 8.85 17.31 15.39; Al24 10.04 14.59 12.60; F37 7.05 17.27 15.03; F79 10.64 17.23 14.91; F95 8.93 19.07 14.89; C103 8.89 16.96 17.28; H104 8.50 15.97 17.51; H105 9.89 17.03 17.70; H106 8.26 17.68 17.81; C107 8.76 15.54 13.84; H108 8.83 16.55 13.44; H109 9.25 15.33 14.80; H110 7.72 15.21 13.86"}, {"state": "CH₄", "formula": "CH₄", "bonded_neighbours_Å": {"H1": "C2 1.09"}, "bader_charges_e": {"H1": -0.01, "C2": 0.02}}, {"state": "HF", "formula": "HF", "bonded_neighbours_Å": {"H1": "F2 0.92"}, "bader_charges_e": {"H1": 0.72, "F2": -0.72}}, {"state": "the surface without its Al atom and 3 F", "formula": "Al₂₅F₇₅", "other_starts_relaxed_by_dft_lie_higher_by_eV": [0.28, 0.29, 0.43, 0.45, 0.72], "bonded_neighbours_Å": {"F36": "Al21 1.72, Al14 1.96", "F92": "Al14 1.66", "Al10": "F100 1.73, F44 1.73, F66 1.75, F70 1.76, F59 1.83", "Al14": "F92 1.66, F35 1.85, F45 1.86, F66 1.86, F89 1.87, F36 1.96", "Al21": "F26 1.71, F36 1.72, F37 1.75, F42 1.80, F75 1.82", "Al23": "F76 1.71, F97 1.73, F59 1.74, F96 1.76, F34 1.80", "F96": "Al23 1.76, Al16 1.88", "Al16": "F30 1.63, F87 1.76, F88 1.80, F81 1.87, F96 1.88"}, "gap_eV": {"r²SCAN+rVV10": 6.15, "HSE06-D3(BJ)": 7.52}, "dipole_e_Å": 0.1, "positions_Å": "Al10 11.56 5.80 13.32; Al14 8.76 7.96 13.40; Al16 12.35 1.02 14.53; Al21 5.82 6.28 13.56; Al23 10.15 2.70 12.50; F36 7.53 6.43 13.46; F92 8.89 7.92 15.05; F96 10.89 2.07 13.97"}, {"state": "AlF(CH₃)₂", "formula": "AlC₂H₆F", "bonded_neighbours_Å": {"Al1": "F2 1.66, C3 1.94, C7 1.94"}, "bader_charges_e": {"Al1": 2.41, "F2": -0.89, "C3": -0.77, "C7": -0.77}, "homo_lumo_gap_eV": {"r²SCAN+rVV10": 6.17, "HSE06-D3(BJ)": 6.69}, "positions_Å": "Al1 7.69 8.37 7.83; F2 7.63 8.14 6.19; C3 7.20 6.86 8.94; H4 6.62 7.17 9.82; H5 6.61 6.12 8.40; H6 8.09 6.36 9.32; C7 8.29 10.10 8.44; H8 7.84 10.39 9.40; H9 9.38 10.09 8.60; H10 8.09 10.89 7.72"}, {"state": "AlF₃", "formula": "AlF₃", "bonded_neighbours_Å": {"Al1": "F4 1.63, F3 1.63, F2 1.63"}, "bader_charges_e": {"Al1": 2.6, "F4": -0.87}}, {"state": "(AlF(CH₃)₂)₂", "formula": "Al₂C₄H₁₂F₂", "bonded_neighbours_Å": {"Al1": "F2 1.83, F12 1.83, C7 1.94, C3 1.94", "Al11": "F12 1.83, F2 1.83, C17 1.94, C13 1.94"}, "bader_charges_e": {"Al1": 2.46, "Al11": 2.46, "F12": -0.92, "C17": -0.75}}, {"state": "Al(CH₃)₃", "formula": "AlC₃H₉", "bonded_neighbours_Å": {"Al1": "C2 1.95, C10 1.95, C6 1.95"}, "bader_charges_e": {"Al1": 2.35, "C10": -0.75}}]}, "run_times": ["r²SCAN+rVV10 relaxation in our DFT code, with the learned potential PET-MAD choosing the steps, 18 runs (100 to 110 atoms): 39 to 233 s each on 16 vCPUs (AMD EPYC, Intel Xeon).", "r²SCAN+rVV10 single point in our DFT code, with a search for lower electronic states, 18 runs (100 to 110 atoms): 46 to 218 s each on 16 vCPUs (AMD EPYC, AMD EPYC 9755, Intel Xeon).", "search for low forms with the learned potential PET-MAD and D3(BJ), 5 runs (100 to 110 atoms): 778 to 2,733 s each on 16 vCPUs (AMD EPYC, Intel Xeon).", "search for low forms with the learned potential PET-MAD and D3(BJ), 4 runs (100 to 104 atoms): 1,318 to 2,254 s each on 32 vCPUs (AMD EPYC).", "rev-vdW-DF2 single point in our DFT code, with a search for lower electronic states, 5 runs (100 to 110 atoms): 31 to 68 s each on 16 vCPUs (AMD EPYC, Intel Xeon).", "RPBE single point in our DFT code, with a search for lower electronic states, 5 runs (100 to 110 atoms): 21 to 107 s each on 16 vCPUs (AMD EPYC, Intel Xeon).", "HSE06-D3(BJ) single point in our DFT code, with a search for lower electronic states, 2 runs (100 to 104 atoms): 11 s each on one H200.", "ωB97M-V single point in our DFT code, with a search for lower electronic states, 2 runs (100 to 104 atoms): 31 to 33 s each on one H200.", "HSE06-D3(BJ) single point in our DFT code, with a search for lower electronic states, 2 runs (107 to 110 atoms): 320 to 407 s each on 16 vCPUs (AMD EPYC 9755, Intel Xeon).", "ωB97M-V single point in our DFT code, with a search for lower electronic states, 2 runs (107 to 110 atoms): 1,218 to 2,126 s each on 16 vCPUs (AMD EPYC 9755, Intel Xeon).", "search for a molecule's low forms with the learned potential OrbMol-v2, 6 runs (2 to 19 atoms): 12 to 127 s each on 8 vCPUs (AMD EPYC).", "r²SCAN+rVV10 relaxation of a molecule in our DFT code, with the learned potential OrbMol-v2 choosing the steps, 6 runs (2 to 20 atoms): 12 to 58 s each on 16 vCPUs (AMD EPYC, Intel Xeon).", "r²SCAN+rVV10 single point of a molecule in our DFT code, with a search for lower electronic states, 5 runs (2 to 13 atoms): 29 to 50 s each on 8 vCPUs (AMD EPYC).", "rev-vdW-DF2 single point of a molecule in our DFT code, with a search for lower electronic states, 6 runs (2 to 20 atoms): 18 to 57 s each on 8 vCPUs (AMD EPYC).", "RPBE single point of a molecule in our DFT code, with a search for lower electronic states, 6 runs (2 to 20 atoms): 9 to 34 s each on 8 vCPUs (AMD EPYC).", "HSE06-D3(BJ) single point of a molecule in our DFT code, with a search for lower electronic states, 5 runs (2 to 13 atoms): 19 to 41 s each on 8 vCPUs (AMD EPYC).", "ωB97M-V single point of a molecule in our DFT code, with a search for lower electronic states, 3 runs (2 to 5 atoms): 63 to 72 s each on 8 vCPUs (AMD EPYC).", "HSE06-D3(BJ) single point in our DFT code, with a search for lower electronic states (100 atoms): 17 s on one H100.", "ωB97M-V single point in our DFT code, with a search for lower electronic states (100 atoms): 36 s on one H100.", "a run of our DFT code that needed more memory, 3 runs (10 to 20 atoms): 31 to 67 s each on 8 vCPUs (AMD EPYC).", "ωB97M-V single point of a molecule in our DFT code, with a search for lower electronic states, 2 runs (10 to 13 atoms): 19 s each on one H200.", "r²SCAN+rVV10 single point of a molecule in our DFT code, with a search for lower electronic states (20 atoms): 70 s on 16 vCPUs (Intel Xeon).", "HSE06-D3(BJ) single point of a molecule in our DFT code, with a search for lower electronic states (20 atoms): 10 s on one H100.", "ωB97M-V single point of a molecule in our DFT code, with a search for lower electronic states (20 atoms): 19 s on one H100."]}